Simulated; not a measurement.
{"formula": "Ba3Cu2O5", "space_group": "Immm", "property": "infrared spectrum", "method": {"name": "r²SCAN, from the harmonic vibrations at Γ and the Born charges, with those charges from Berry phases, and with the electronic permittivity in HSE06", "program": "dft", "known_error": "In our tests of r²SCAN on 200 measured infrared and Raman lines of 41 crystals, half of the frequencies were within 1.6% and nine in ten within 7%, soft ones worst, but no intensity was compared with a measurement; none of those tests was on a magnet."}, "notes": ["In our tests HSE06's electronic permittivity was 5% below the measured one in MnO, and 7 to 25% below PBEsol+U's in four oxides.", "By symmetry, the optical modes are 4Ag + 4B2g + 4B3g, seen in Raman spectra alone; and 5B1u + 5B2u + 5B3u, seen in infrared spectra alone.", "Only a few kinds of bond are examined in naming a mode's motion, so it may also stretch others.", "The magnetic order has less symmetry than the atoms, and the modes are averaged over its domains, so any splitting that it causes is left out.", "The lines are at their harmonic, transverse frequencies. Stability away from Γ wasn't calculated. Intensities are areas, averaged over directions and for a mole of the formula as it's written. A relative one has the largest as 100, and is null where symmetry forbids the line. Brackets give the direction of the field that is absorbed. Only the main shares of the kinetic energy are given.", "The remaining notes are on the crystal's structure and ground state.", "r²SCAN can choose the wrong magnetic order, or give one to a crystal that really has none."], "caution": "Some of these results are doubtful; see the notes after them.", "values": {"infrared_active_lines": 15, "strongest_line_cm-1": 274, "its_intensity_km_per_mol": 1173, "total_intensity_km_per_mol": 6359, "highest_polar_longitudinal_frequency_cm-1": 569, "lines": [{"frequency_cm-1": 69, "symmetry": "B2g", "relative_intensity": null, "raman_active": true, "kinetic_energy": "Ba 74%"}, {"frequency_cm-1": 72, "symmetry": "B3u (∥ a)", "relative_intensity": 0, "raman_active": false, "kinetic_energy": "Ba 92%"}, {"frequency_cm-1": 76, "symmetry": "B3g", "relative_intensity": null, "raman_active": true, "kinetic_energy": "Ba 84%"}, {"frequency_cm-1": 79, "symmetry": "B2u (∥ b)", "relative_intensity": 0, "raman_active": false, "kinetic_energy": "Ba 97%"}, {"frequency_cm-1": 128, "symmetry": "Ag", "relative_intensity": null, "raman_active": true, "kinetic_energy": "Ba 91%"}, {"frequency_cm-1": 137, "symmetry": "B1u (∥ c)", "relative_intensity": 0, "raman_active": false, "kinetic_energy": "Ba 99%"}, {"frequency_cm-1": 138, "symmetry": "B3u (∥ a)", "relative_intensity": 34, "raman_active": false, "kinetic_energy": "Cu 50%, Ba 32%, O 18%"}, {"frequency_cm-1": 142, "symmetry": "B2g", "relative_intensity": null, "raman_active": true, "kinetic_energy": "Cu 52%, Ba 25%, O 23%"}, {"frequency_cm-1": 146, "symmetry": "B2u (∥ b)", "relative_intensity": 18, "raman_active": false, "kinetic_energy": "Cu 49%, Ba 34%, O 17%"}, {"frequency_cm-1": 155, "symmetry": "B1u (∥ c)", "relative_intensity": 30, "raman_active": false, "kinetic_energy": "Cu 47%, Ba 33%, O 20%"}, {"frequency_cm-1": 159, "symmetry": "B3g", "relative_intensity": null, "raman_active": true, "kinetic_energy": "Cu 67%, O 17%, Ba 15%"}, {"frequency_cm-1": 168, "symmetry": "B3u (∥ a)", "relative_intensity": 5, "raman_active": false, "kinetic_energy": "O 92%"}, {"frequency_cm-1": 195, "symmetry": "B3u (∥ a)", "relative_intensity": 4, "raman_active": false, "kinetic_energy": "O 89%"}, {"frequency_cm-1": 199, "symmetry": "B2g", "relative_intensity": null, "raman_active": true, "kinetic_energy": "O 81%, Cu 19%"}, {"frequency_cm-1": 209, "symmetry": "Ag", "relative_intensity": null, "raman_active": true, "kinetic_energy": "Cu 77%, O 16%"}, {"frequency_cm-1": 274, "symmetry": "B2u (∥ b)", "relative_intensity": 100, "raman_active": false, "kinetic_energy": "O 82%, Cu 17%"}, {"frequency_cm-1": 285, "symmetry": "B3g", "relative_intensity": null, "raman_active": true, "kinetic_energy": "O 79%, Cu 21%", "motion": "stretches Cu–O"}, {"frequency_cm-1": 289, "symmetry": "B3u (∥ a)", "relative_intensity": 71, "raman_active": false, "kinetic_energy": "O 81%, Cu 18%"}, {"frequency_cm-1": 290, "symmetry": "B2u (∥ b)", "relative_intensity": 75, "raman_active": false, "kinetic_energy": "O 89%"}, {"frequency_cm-1": 299, "symmetry": "B2g", "relative_intensity": null, "raman_active": true, "kinetic_energy": "O 84%"}, {"frequency_cm-1": 359, "symmetry": "B1u (∥ c)", "relative_intensity": 47, "raman_active": false, "kinetic_energy": "O 86%"}, {"frequency_cm-1": 387, "symmetry": "B3g", "relative_intensity": null, "raman_active": true, "kinetic_energy": "O 98%", "motion": "stretches Cu–O"}, {"frequency_cm-1": 391, "symmetry": "Ag", "relative_intensity": null, "raman_active": true, "kinetic_energy": "O 99%"}, {"frequency_cm-1": 395, "symmetry": "B2u (∥ b)", "relative_intensity": 42, "raman_active": false, "kinetic_energy": "O 97%", "motion": "stretches Cu–O"}, {"frequency_cm-1": 430, "symmetry": "B1u (∥ c)", "relative_intensity": 94, "raman_active": false, "kinetic_energy": "O 90%", "motion": "stretches Cu–O"}, {"frequency_cm-1": 483, "symmetry": "Ag", "relative_intensity": null, "raman_active": true, "kinetic_energy": "O 81%, Cu 18%", "motion": "stretches Cu–O"}, {"frequency_cm-1": 490, "symmetry": "B1u (∥ c)", "relative_intensity": 22, "raman_active": false, "kinetic_energy": "O 90%", "motion": "stretches Cu–O"}]}, "structure": {"cell": {"a": 3.806, "b": 4.063, "c": 21.003}, "sites": [["Ba", "2a", 0, 0, 0], ["Ba", "4i", 0, 0, 0.1845], ["Cu", "4i", 0, 0, 0.4065], ["O", "2c", 0.5, 0.5, 0], ["O", "4i", 0, 0, 0.3147], ["O", "4j", 0.5, 0, 0.095]], "relaxed_in": "r²SCAN", "starting_structure": "a calculated one, made by putting other elements into a structure from the Materials Project or the Crystallography Open Database and relaxing it with the learned potential PET-OMat"}, "ground_state": {"method": "r²SCAN", "program": "dft", "energy_above_hull_meV_per_atom": 26, "magnetic_order": "antiferromagnetic"}, "notes_on_the_results": {"notes": ["The second strongest line, at 430 cm⁻¹, is 94% as strong as the strongest, so a small error could make them change places.", "The Born charges, as means over directions and each element's atoms, are 2.78 for Ba, 1.66 for Cu and −2.33 for O. A line's dipole needn't follow from the mean Born charges, since their principal values run from 1.83 to 3.50 for Ba, from −0.03 to 3.02 for Cu and from −3.59 to −1.54 for O.", "The remaining notes are on the crystal's structure and ground state.", "Without a U, the gap in r²SCAN of a compound with moments on an open d shell can be several times too narrow."]}, "run_times": {"this_property": ["r²SCAN finite-difference Γ-point phonons with their ground state (20 atoms, 64 k-points, spin-polarised): 45 min on 16 vCPUs (AMD EPYC).", "r²SCAN single point with Berry-phase polarisation, 17 runs (20 atoms, 7×7×7 k-mesh, spin-polarised): 4.4 to 29 min each on 16 vCPUs, summing to 3.1 h.", "HSE06 single point (20 atoms, 32 k-points, spin-polarised): 62 s on 16 vCPUs (AMD EPYC).", "HSE06 DFPT permittivity and Born charges with their ground state (20 atoms, 32 k-points, spin-polarised): 95 min on 32 vCPUs (Intel Xeon).", "Together these used 113 vCPU-hours."]}}